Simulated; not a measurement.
{"film": "amorphous In–Ga oxide (In:Ga = 1:5)", "defect": "one Cl in place of an O", "series": "Cl atoms in place of O in amorphous In–Ga oxide (In:Ga = 1:5), from site to site", "method": "Plane-wave PAW DFT in our DFT code, at the one k-point (¼, ¼, ¼) and at the film's own fixed lattice. r²SCAN found the structures, with the middle of a smooth cutoff at 330 eV in the searches and then at 540 eV. HSE06, DD-PBE0 and HISS are single points at those structures, at 510 eV. DD-PBE0 has 1/ε∞ = 0.298 of exact exchange, by the film's calculated ε∞, and HISS is a double range-separated hybrid. An even number of electrons was relaxed without spin, and then tested for a lower magnetic state in r²SCAN, but not in the hybrids. \"HSE06, relaxed\" is no single point, but has each structure converged again in HSE06. At each charge DFT relaxed starting structures about the site. Where a first round of those gave a form of the wanted sort, with an even number of electrons, a learned potential proposed more. The lowest form of that sort was taken, which needn't be the lowest in the cell. Where hops were searched, it then settled, step by step, into any lower minimum that it reaches with its charge kept, either over less than 0.2 eV or, if that minimum is no hop away, by a way no higher than its lowest hop. The film wasn't annealed about it. At +1 it's the ion Cl⁻ at the chosen O's site, or within 2.5 Å of it. At −1, r²SCAN searched for a form that traps two further electrons on metals, of which one lies within 4.2 Å of that site or of the ion. Where there is none, or the level (+1/−1) lies over the conduction edge, it's a shallow donor as far as this search shows, and any such trap is at most metastable. Its starts had the ion at or beside its site, so that form and level are for an ion that has had no time to diffuse away. Parting into a neutral vacancy and a distant ion is often lower, and is estimated apart, where both were calculated. That adds the vacancy's formation energy to that of the added ion that is its cell's lowest in r²SCAN, with no interaction or barrier. Charge 0 wasn't searched, since all three traps of one electron that we tested gave it to the band in a larger cell. A formation energy has the Fermi level at the same method's conduction edge, counts Cl from ½Cl₂ and O from ½O₂ at rest, and has Kumagai and Oba's correction for a charge's images. A level (q/q′) is the Fermi level at which those charges' lowest forms tie. Unless they say otherwise, levels are counted from the same method's conduction edge in the perfect cell, with its atoms at rest, so a positive one is in the band. The valence edge is that cell's highest filled level, and a level under it means that the holes would rather be in the band. Two charges' forms may lie at different places, and what is calculated from both then includes the energy of that move. The edges are from a 2×2×2 mesh through Γ. Electrons that spread over more than a quarter of the atoms are the band's, and give no value. Atoms' charges and spins, lengths and harmonic wavenumbers are r²SCAN's, the last with all but the defect's own atoms held. A free energy adds the ideal gases, those atoms' modes and an O₂'s spin states, less the chosen O's three modes for each O of the film that those atoms include or replace, and no other change in the film's vibrations or edges. To see whether the glass itself had relaxed, each of r²SCAN's forms was undone and relaxed, which can miss a gain. A form one hop away wasn't, and may include one. It's the end of a hop that was recorded, and others may end lower. In, Ga and Zn count as bonded to O, F or N within 2.65, 2.35 and 2.5 Å, and to Cl within 0.35 more. Two anions are bonded within 2.1 Å, or 2.3 with Cl. A metal's count of O leaves out an added O₂. Its bond to O is broken or made if it passes that length by 0.15 Å on both sides. Coordinates are in Å from the middle of the defect's anions, or from the O that has most of a lone hole, as are a form's distances to the chosen site and to other forms. The film's change leaves out any atom that is added or taken out, with its bonds.", "film's_making": "The film is modelled by 8 cubic, periodic and stoichiometric cells of 180 atoms, with no surface and no hydrogen of their own. A learned potential cooled each from a melt, at 10 K/ps from 1,900 to 700 K, at no pressure. r²SCAN relaxed the cells to zero pressure, though a cube keeps a shear stress of about 1 GPa, and aged them: it put a vacancy (neutral, and +2) or a proton at each O, or a hydride beside each metal atom, relaxed, undid that and relaxed again, and kept any form that was over 0.04 eV lower with no O–O or metal–metal bond. A wider search can still find lower ones. A sputtered or ALD film isn't made so, and its structure may differ.", "known_errors": "At 30 sites of ten such defects in three compositions, r²SCAN's search was repeated with up to twice the starts and other random shakes. Of their 55 forms, 51 kept their energy within 0.05 eV. The other four differed by 0.3 to 0.5 eV (20 to 35% of r²SCAN's mean gap), two each way, so a search can miss a lower form. The two that fell were among the five traps beside F or Cl, so the level (+1/−1) may well be too high, there by 0.15 eV. In cells four times as large, relaxed again in r²SCAN at the lower cutoff and with no new search, 55 formation energies moved by 0.13 eV, and 39 levels by 0.12 (root mean squares; both about 9% of that gap). Those of charged added O, of two holes and of two trapped electrons moved by up to 0.5. At the same structures, 16 r²SCAN levels differed in VASP by 0.04 eV, and 47 formation energies by 0.08 (root mean squares; 3 and 6% of that gap). At 15 sites this defect's formation energy at +1 was higher there, by 0.13 eV (9%) on average, for a reason that we haven't traced. From each method's conduction edge, 27 two-electron levels of added O, and of N, F or Cl in an O's place, lay on average 0.60 eV higher in r²SCAN than in the RPA with G₀W₀'s edge, and 0.42 higher in HSE06 (20 and 14% of G₀W₀'s gap). DD-PBE0's and HISS's differed from the RPA's by 2 and 4% of it (root mean squares).", "lab_check": "No energy or level of this defect in an amorphous film was compared with a measurement, so those and their trends with composition are unchecked. In crystals, the enthalpies of making ZnCl₂, GaCl₃ and InCl₃ from their metals' oxides and Cl₂, with O₂ given off, were compared with measured ones, at 298 K and with r²SCAN's harmonic modes. HSE06's were 0.06 eV off for each Cl (a root mean square; 25% of these small enthalpies), within our bar of 0.2 eV, r²SCAN's 28%, DD-PBE0's 24% and HISS's 9%. HSE06's changes between metals were off by 12% of the measured changes, within our bar of 50%. None has dispersion, which would lower these open crystals, so errors may cancel there. HSE06's gap of amorphous InGaZnO₄ is 21% under measured ones, and DD-PBE0's and HISS's are 8 to 9% over.", "cell": {"atoms": "In12 Ga60 O108", "side_Å": 12.98, "film's_density_g/cm³": 5.5}, "site": "cell 8, site 99 (InGa2), an O that was chosen at random, apart from its cell's others", "that_O_in_the_perfect_film": {"its_metals_(and_how_many_O_each_has)": "Ga at 1.87 Å (4 O), Ga at 1.89 Å (5 O), In at 2.13 Å (5 O)", "Bader_charge_e": -1.31, "electron's_potential_energy_over_the_mean_at_O_eV": 0.09, "atoms_within_3.5_Å_of_it_xyz": "O 0.00 0.00 0.00; Ga -0.55 -0.44 1.73; Ga 0.70 -0.53 -1.67; In -1.09 1.75 -0.53; O 0.08 1.31 -2.31; O -2.26 -1.54 0.46; O -1.31 1.23 2.12; O 1.43 -2.22 -1.11; O 1.05 -0.38 2.69; O -0.74 -1.38 -2.52; Ga -1.89 -2.13 -1.26; O -0.09 3.20 0.79; O -2.96 0.85 -1.19; Ga 2.38 -2.26 0.43; O 2.51 0.09 -2.15; O 3.38 -0.72 0.47"}, "cell's_gap_eV": {"r²SCAN": 1.92, "HSE06": 3.04, "DD-PBE0": 4.22, "HISS": 4.04, "HSE06, relaxed": 3.08}, "calculated_static_permittivity_in_the_correction": 11.8, "charges": [{"charge": "+1", "starting_structures": "26", "it_is": "a chloride ion", "its_anions": [{"atom": "Cl", "its_metals_(and_how_many_O_each_has)": "Ga at 2.48 Å (4 O), In at 2.51 Å (4 O)", "Bader_charge_e": -0.65}], "from_the_chosen_site_Å": 0.54, "film's_change": {"furthest_move": "Ga by 1.51 Å", "move_over_0.5_Å": "4 Ga, 7 O and 1 In", "bonds_broken": "5 Ga–O", "bonds_made": "1 In–O and 4 Ga–O"}, "atoms_within_3.5_Å_xyz": "Cl 0.00 0.00 0.00; Ga -1.24 -0.73 2.02; In -1.57 1.82 -0.73; O -2.45 -1.37 0.65; O 2.73 -1.00 0.54; O 0.39 -0.73 2.90; O 2.00 2.06 -1.01; O -0.98 -1.53 -2.44; Ga 2.99 0.65 -0.29; Ga -2.02 -2.10 -1.01; O -0.60 2.88 0.94; O 1.98 -0.27 -2.42; Ga 0.90 -1.76 -2.47; Ga 1.17 1.47 -2.58; O -1.78 0.94 2.53; O -0.61 1.84 -2.62; Ga 1.88 -2.63 0.51; O 1.13 -2.94 -1.11", "its_own_atoms'_wavenumbers_cm⁻¹": [250, 230, 161], "formation_energy_eV": {"r²SCAN": 1.91, "HSE06": 2.35, "DD-PBE0": 2.87, "HISS": 2.93, "HSE06, relaxed": 2.38}, "of_which_the_images'_correction_in_r²SCAN_eV": 0.04, "to_add_for_a_free_energy_eV": {"against": "1 bar of Cl₂ and 0.2 bar of O₂"}}, {"charge": "−1", "starting_structures": "53, of which 24 shared their charge with a band, or had no bond to hold it", "it_is": "a chloride ion, with two electrons trapped near it", "its_anions": [{"atom": "Cl", "its_metals_(and_how_many_O_each_has)": "Ga at 2.41 Å (2 O), Ga at 2.46 Å (4 O), In at 2.59 Å (4 O)", "Bader_charge_e": -0.64}], "trapped_electrons": {"in_a_bond_whose_level_is_mixed_with_r²SCAN's_highest_valence_state,_or_lies_under_it": "Ga with 2 O (and gains 0.72 e), Ga with 3 O (and gains 0.60 e)", "closest_of_those_metals": "Ga–Ga at 2.41 Å, against 3.20 in the perfect film"}, "from_the_chosen_site_Å": 0.64, "film's_change": {"furthest_move": "O by 2.41 Å", "move_over_0.5_Å": "11 O, 6 Ga and 1 In", "bonds_broken": "9 Ga–O", "bonds_made": "1 In–O and 7 Ga–O"}, "atoms_within_3.5_Å_xyz": "Cl 0.00 0.00 0.00; Ga 0.85 -1.55 -1.64; Ga -1.35 -0.87 1.86; In -1.68 1.75 -0.91; O 1.98 1.84 -0.86; O 0.28 -0.81 2.75; O -0.60 2.78 0.71; O -2.51 -1.51 0.47; O -0.89 -1.63 -2.41; O -1.90 0.83 2.29; O 1.96 -0.30 -2.40; Ga 1.24 1.55 -2.57; O -0.60 1.73 -2.69; Ga -2.17 -2.26 -1.22; Ga 3.35 0.74 -0.33; Ga 1.34 -3.22 0.04", "its_own_atoms'_wavenumbers_cm⁻¹": [260, 240, 185], "trapped_electrons'_Kohn–Sham_level_from_the_conduction_edge_eV": {"HSE06": -2.67, "DD-PBE0": -3.76, "HISS": -3.42, "HSE06, relaxed": -2.67}, "formation_energy_eV": {"r²SCAN": 3.04, "HSE06": 3.02, "DD-PBE0": 2.57, "HISS": 2.94, "HSE06, relaxed": 3.01}, "of_which_the_images'_correction_in_r²SCAN_eV": 0.11, "to_add_for_a_free_energy_eV": {"against": "1 bar of Cl₂ and 0.2 bar of O₂"}}], "between_the_charges'_forms_in_r²SCAN_Å": {"+1 and −1": 0.2}, "levels_from_the_conduction_edge_eV": {"(+1/−1)": {"r²SCAN": 0.56, "HSE06": 0.34, "DD-PBE0": -0.15, "HISS": 0.01, "HSE06, relaxed": 0.32}}, "stablest_of_these_charges_at_the_conduction_edge,_before_any_hop": {"r²SCAN": "+1", "HSE06": "+1", "DD-PBE0": "−1", "HISS": "+1", "HSE06, relaxed": "+1"}, "those_methods_agree_on_it": false, "formation_energy_of_this_site's_bare_vacancy,_before_any_settling_elsewhere,_by_charge_eV": {"0": {"r²SCAN": 4.23, "HSE06": 4.09, "DD-PBE0": 4.2, "HISS": 4.55, "HSE06, relaxed": 4.1}}, "energy_of_filling_it_from_½Cl₂,_with_electrons_at_the_conduction_edge_eV": {"from charge 0 to +1": {"r²SCAN": -2.32, "HSE06": -1.74, "DD-PBE0": -1.33, "HISS": -1.62, "HSE06, relaxed": -1.72}}, "if_it_parts_into_that_vacancy_and_a_distant_ion": {"added_ions_compared_in_this_cell": 1, "formation_energy_of_the_lowest_at_−1_eV": {"r²SCAN": -1.22, "HSE06": -1.08, "DD-PBE0": -1.63, "HISS": -1.56, "HSE06, relaxed": -1.11}, "its_sum_with_the_neutral_vacancy's_eV": {"r²SCAN": 3.01, "HSE06": 3.01, "DD-PBE0": 2.58, "HISS": 2.99, "HSE06, relaxed": 2.98}, "that_sum_over_the_searched_form_at_−1_eV": {"r²SCAN": -0.03, "HSE06": -0.02, "DD-PBE0": 0.01, "HISS": 0.04, "HSE06, relaxed": -0.03}, "level_(+1/−1)_with_that_sum,_from_the_conduction_edge_eV": {"r²SCAN": 0.55, "HSE06": 0.33, "DD-PBE0": -0.15, "HISS": 0.03, "HSE06, relaxed": 0.3}}, "notes": ["At charge +1, the film doesn't go back once the defect is undone, but in r²SCAN stays 0.16 eV over where it began.", "At charge −1, the film doesn't go back once the defect is undone, but in r²SCAN stays 1.07 eV over where it began.", "In r²SCAN, HSE06, HISS and relaxed HSE06 it's a shallow donor here, unless the ion can leave its site behind, and this form at −1 is at most metastable."], "note_on_the_runs": "A run of rough relaxations has up to four, with the time of all and the steps of the longest.", "run_times": ["rough r²SCAN relaxations of a search, in our DFT code, 38 runs (180 atoms): 94 to 5,644 s each on 4 vCPUs (AMD EPYC, Intel Xeon).", "relaxations with a learned potential, and not DFT (180 atoms): 7 s on one shared H100.", "r²SCAN relaxation and single point, in our DFT code, 5 runs (180 atoms): 250 to 702 s each on 8 vCPUs (AMD EPYC, Intel Xeon).", "single points in HSE06, DD-PBE0, HISS, with the search for lower states, in our DFT code, 3 runs (180 atoms): 40 to 97 s each on one H100.", "HSE06 relaxation and single point, in our DFT code, 3 runs (180 atoms): 22 to 28 s each on one H100.", "r²SCAN force constants by finite differences, in our DFT code, 3 runs (180 atoms): 311 to 837 s each on 8 vCPUs (AMD EPYC, Intel Xeon).", "the molecule Cl₂ in each method, with its modes, in our DFT code (2 atoms): 158 s on 8 vCPUs (AMD EPYC).", "the molecule O₂ in each method, in our DFT code (2 atoms): 52 s on one H200.", "rough r²SCAN relaxations of a search, in our DFT code (180 atoms): 34 s on 8 vCPUs (AMD EPYC).", "single points in r²SCAN, HSE06, DD-PBE0, HISS, with the search for lower states, in our DFT code (180 atoms): 133 s on one H100.", "single points in HSE06, with the search for lower states, in our DFT code (180 atoms): 40 s on one H100."]}